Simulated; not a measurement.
{"material": "amorphous SiO₂/largely crystalline HfO₂ with an oxide layer of 75% La and 25% Zr", "family": "dipole layers between amorphous silica and largely crystalline hafnia", "design": {"dopant": "La", "codopant": "Zr", "share": 25}, "added_cations_1e14_per_cm2": {"La": 5.44, "Zr": 1.81}, "method": "Learned potentials made this structure. NEP89 quenched the two films, and PET-MAD relaxed them, and then, with every mass set to 25 u, melted the middle of the stack at 5000 K, held it at 3200 K for 4.5 ps, cooled it to 1400 K in 9 ps and then to 100 K, and relaxed it. r²SCAN at 500 eV (PAW, Γ point, dipole correction) then relaxed it for up to 12 steps, towards 0.12 eV/Å. Atoms tagged 0 stayed where the potentials put them, and those tagged 2 moved as one body. The undoped stacks' and crystalline oxides' values were calculated beforehand in the DFT code, with the same PAW files. A threshold shift is the vacuum step of a blank, which is the same stack with a layer of HfO₂, less this stack's.", "check_against_measurements": "This method missed its check: for six elements, differences between mean shifts were 0.32 V off, where 0.25 was allowed and predicting no change gives 0.44. That supports a large change's direction, and not its size. The other quantities are unchecked. No measured shift was compared for Zr.", "limits": "There is no silicon channel, gate metal or fixed charge, and the layer was put at the interface by hand. The potentials have no explicit long-range electrostatics. PET-MAD's energies favour large dipoles more than r²SCAN's do, so it probably exaggerates differences between layers. The slab's free faces can set its gap. The melt's height is fixed by an assumed volume for each oxide, which the added thickness mostly repeats.", "note": "This is one small glass. Its step scatters from glass to glass by 0.6 to 1.2 V, depending on the layer, so only the mean of many is a prediction. A state's shares are as the DFT code divides it among the atoms, and another division would give other shares.", "zero_of_the_shifts": "The blank only adds HfO₂ to HfO₂, which should shift nothing, yet its vacuum step lies 0.26 ± 0.05 V from that of the stack with no layer, for an unknown cause. So the zero of these shifts is unsure by about that much, and those from the blank were mostly more negative than the measured ones.", "threshold_shift_of_all_cells_V": {"mean": -0.582, "standard_error": 0.071, "cells": 128, "mean_from_the_stack_with_no_layer": -0.317}, "r2SCAN": {"vacuum_step_hafnia_less_silica_eV": -1.387, "slab_gap_eV": 3.923, "highest_filled_state_shares": {"Si": 0.0, "O": 0.92, "Hf": 0.08, "La": 0.0, "Zr": 0.0}, "lowest_empty_state_shares": {"Si": 0.0, "O": 0.35, "Hf": 0.41, "La": 0.22, "Zr": 0.02}, "threshold_shift_V": -0.454, "largest_force_left_eV_per_angstrom": 0.115, "dopants": {"La": {"effective_coordination_number": 5.3, "oxygen_bond_angstrom": 2.425, "share_of_its_oxygens_on_Si": 0.41, "share_of_its_oxygens_on_Hf": 0.56}, "Zr": {"effective_coordination_number": 4.94, "oxygen_bond_angstrom": 2.069, "share_of_its_oxygens_on_Si": 0.2, "share_of_its_oxygens_on_Hf": 0.5}}, "Si_O_Si_bridges": 43, "oxygens_on_one_Si": 10, "O_O_bonds": 0}, "structure_from_the_learned_potentials": {"cell_angstrom": [10.5, 10.5, 30.0], "elements": "Si O O O O Si Si O O O Si O Si O O Si Si O Si Si O O O O O O O Si O O Si O O O O O O O Si O Si Si O O Si O Si O O O O Si O O O O Si O O O Si O O Si O O Si O O Si Si Si O O O O Hf O O Hf Hf O O O O O Hf O O O O O Hf O O O Hf O O O O O O Hf O O Hf Hf Hf O O O O O Hf O O Hf Hf Hf O O Hf O O Hf O O O O Hf Hf O O Hf O Hf O Hf Hf O Hf Hf O La La O O O La O O O O O La O Zr La Zr O O O La O", "tags": "111110100100100011010101010011010011110010011010100100100001111001011011112111211211121112121122212211112122121221111112222221212122112222122222111111111111111111111", "positions_angstrom": [[0.309, 2.497, 12.028], [4.152, 8.248, 14.935], [2.668, 8.364, 10.78], [8.312, 9.288, 12.758], [7.06, 1.398, 13.53], [1.683, 9.349, 6.18], [9.164, 6.854, 9.855], [3.358, 4.165, 8.776], [4.925, 0.256, 5.938], [8.268, 8.076, 10.414], [9.61, 0.079, 6.364], [5.833, 0.377, 8.404], [3.398, 2.342, 11.664], [0.012, 7.313, 9.056], [5.95, 8.423, 5.608], [5.747, 9.278, 8.674], [8.663, 1.797, 10.192], [1.834, 1.986, 12.143], [7.364, 8.308, 6.452], [5.458, 1.408, 13.882], [2.105, 6.207, 8.024], [9.65, 1.875, 13.062], [8.967, 1.576, 6.186], [9.024, 7.185, 14.393], [4.511, 8.769, 7.729], [5.298, 8.734, 10.149], [7.072, 8.589, 8.036], [4.584, 9.181, 6.135], [8.567, 0.202, 10.528], [1.865, 9.914, 12.65], [1.116, 0.447, 8.485], [5.276, 2.744, 14.831], [8.209, 4.13, 6.877], [3.106, 8.949, 5.457], [6.559, 8.524, 17.316], [0.354, 4.056, 12.457], [7.782, 2.614, 11.322], [4.402, 1.444, 12.634], [8.014, 2.541, 7.108], [8.266, 6.064, 8.777], [8.15, 8.562, 14.193], [0.682, 6.831, 7.652], [0.907, 7.991, 6.574], [1.054, 6.416, 12.975], [5.107, 7.38, 13.938], [1.533, 2.036, 8.47], [8.912, 9.289, 11.265], [8.243, 2.182, 8.68], [1.551, 5.299, 10.479], [2.145, 10.183, 7.492], [6.48, 2.259, 6.701], [1.493, 9.392, 11.197], [10.131, 0.107, 7.922], [10.202, 5.732, 6.996], [2.375, 2.079, 15.142], [7.892, 6.78, 6.283], [8.597, 5.654, 7.227], [3.987, 2.076, 7.51], [8.492, 9.428, 6.045], [9.622, 5.944, 11.114], [0.556, 5.509, 11.743], [3.936, 6.361, 9.975], [10.195, 2.265, 10.538], [5.31, 1.259, 7.142], [0.48, 10.253, 5.486], [3.58, 1.929, 10.12], [3.064, 2.584, 8.708], [1.353, 10.458, 9.99], [4.663, 7.457, 12.37], [2.675, 5.5, 9.343], [4.162, 7.728, 10.816], [8.1, 2.522, 12.922], [0.012, 2.906, 16.788], [7.163, 2.527, 20.436], [1.937, 9.302, 22.729], [0.188, 5.834, 20.728], [7.366, 9.297, 18.972], [5.46, 5.38, 18.884], [8.935, 9.302, 22.728], [3.207, 9.672, 19.324], [2.021, 6.73, 20.41], [3.687, 8.976, 24.542], [3.615, 5.265, 20.824], [5.09, 5.891, 14.64], [7.287, 0.041, 20.789], [1.932, 1.329, 22.528], [5.253, 9.912, 16.666], [8.742, 5.479, 18.77], [1.806, 0.334, 18.499], [5.436, 4.05, 22.728], [9.337, 3.092, 19.242], [8.937, 4.054, 22.731], [5.416, 6.592, 20.463], [5.414, 10.248, 18.949], [3.685, 1.283, 24.482], [0.185, 6.535, 24.492], [3.687, 10.415, 23.011], [2.058, 5.515, 15.51], [7.186, 6.534, 24.487], [1.937, 4.054, 22.726], [2.127, 5.78, 18.605], [3.912, 1.099, 17.02], [3.798, 0.282, 20.891], [5.566, 1.206, 20.413], [0.188, 3.724, 24.541], [0.542, 0.389, 16.194], [5.436, 7.83, 24.118], [0.185, 10.417, 23.012], [7.325, 4.057, 19.176], [7.184, 3.724, 24.543], [3.624, 8.947, 17.457], [0.185, 8.978, 24.541], [8.934, 1.33, 22.531], [4.944, 2.683, 19.091], [5.308, 2.56, 16.877], [8.478, 9.602, 15.362], [3.897, 7.825, 20.173], [9.03, 1.304, 20.321], [8.818, 6.675, 20.387], [8.935, 7.83, 24.118], [8.937, 6.581, 22.534], [3.687, 6.534, 24.49], [5.435, 2.578, 24.117], [5.433, 1.329, 22.531], [0.185, 1.284, 24.484], [3.54, 4.192, 18.975], [7.184, 8.975, 24.542], [6.652, 7.861, 14.209], [5.434, 6.577, 22.534], [1.547, 8.445, 19.608], [8.936, 2.579, 24.117], [1.935, 7.831, 24.122], [3.981, 4.151, 17.007], [7.212, 5.334, 20.882], [0.186, 5.169, 23.019], [5.437, 9.3, 22.726], [3.687, 5.168, 23.016], [7.186, 1.283, 24.488], [1.781, 1.787, 17.038], [7.186, 5.166, 23.016], [1.934, 6.581, 22.537], [1.936, 2.579, 24.114], [7.187, 10.417, 23.014], [3.686, 3.725, 24.542], [8.817, 1.267, 16.033], [7.604, 5.429, 15.408], [10.466, 0.191, 20.896], [9.893, 5.521, 16.378], [6.952, 7.829, 20.328], [2.463, 10.163, 14.657], [7.066, 3.698, 17.178], [8.023, 3.807, 13.886], [5.064, 0.086, 14.703], [8.757, 0.276, 18.487], [3.646, 3.864, 12.03], [0.22, 9.224, 17.825], [9.121, 8.19, 19.164], [0.476, 6.596, 14.951], [3.544, 6.732, 16.686], [0.027, 4.363, 18.079], [6.586, 0.978, 16.81], [1.283, 8.124, 15.855], [10.467, 8.854, 11.352], [3.231, 4.035, 14.247], [1.823, 3.213, 18.62]]}, "structure_after_r2SCAN": {"cell_angstrom": [10.5, 10.5, 30.0], "elements": "Si O O O O Si Si O O O Si O Si O O Si Si O Si Si O O O O O O O Si O O Si O O O O O O O Si O Si Si O O Si O Si O O O O Si O O O O Si O O O Si O O Si O O Si O O Si Si Si O O O O Hf O O Hf Hf O O O O O Hf O O O O O Hf O O O Hf O O O O O O Hf O O Hf Hf Hf O O O O O Hf O O Hf Hf Hf O O Hf O O Hf O O O O Hf Hf O O Hf O Hf O Hf Hf O Hf Hf O La La O O O La O O O O O La O Zr La Zr O O O La O", "tags": "111110100100100011010101010011010011110010011010100100100001111001011011112111211211121112121122212211112122121221111112222221212122112222122222111111111111111111111", "positions_angstrom": [[0.272, 2.549, 12.035], [4.021, 8.484, 14.877], [2.593, 8.325, 10.61], [8.244, 9.477, 12.704], [6.98, 1.56, 13.541], [1.683, 9.349, 6.18], [9.153, 6.875, 9.849], [3.358, 4.165, 8.776], [4.925, 0.256, 5.938], [8.285, 8.118, 10.41], [9.61, 0.079, 6.364], [5.833, 0.377, 8.404], [3.303, 2.386, 11.624], [0.012, 7.313, 9.056], [5.95, 8.423, 5.608], [5.747, 9.278, 8.674], [8.659, 1.841, 10.187], [1.765, 1.945, 12.138], [7.364, 8.308, 6.452], [5.359, 1.602, 13.813], [2.105, 6.207, 8.024], [9.574, 1.965, 13.039], [8.967, 1.576, 6.186], [8.89, 7.376, 14.264], [4.511, 8.769, 7.729], [5.276, 8.744, 10.142], [7.072, 8.589, 8.036], [4.584, 9.181, 6.135], [8.598, 0.247, 10.477], [2.041, 9.853, 12.563], [1.116, 0.447, 8.485], [5.102, 2.967, 14.69], [8.209, 4.13, 6.877], [3.106, 8.949, 5.457], [6.274, 8.756, 17.229], [0.387, 4.103, 12.461], [7.729, 2.664, 11.272], [4.397, 1.56, 12.517], [8.014, 2.541, 7.108], [8.266, 6.064, 8.777], [8.033, 8.766, 14.14], [0.682, 6.831, 7.652], [0.907, 7.991, 6.574], [1.054, 6.475, 12.895], [4.983, 7.607, 13.902], [1.533, 2.036, 8.47], [8.909, 9.354, 11.248], [8.243, 2.182, 8.68], [1.501, 5.311, 10.426], [2.145, 10.183, 7.492], [6.48, 2.259, 6.701], [1.496, 9.378, 11.157], [10.131, 0.107, 7.922], [10.202, 5.732, 6.996], [2.164, 2.422, 15.012], [7.892, 6.78, 6.283], [8.597, 5.654, 7.227], [3.987, 2.076, 7.51], [8.492, 9.428, 6.045], [9.581, 5.952, 11.113], [0.536, 5.538, 11.698], [3.943, 6.345, 9.981], [10.17, 2.359, 10.538], [5.31, 1.259, 7.142], [0.48, 10.253, 5.486], [3.541, 1.912, 10.108], [3.064, 2.584, 8.708], [1.307, 10.476, 9.993], [4.526, 7.558, 12.344], [2.675, 5.5, 9.343], [4.106, 7.754, 10.763], [8.039, 2.63, 12.867], [-0.266, 3.206, 16.688], [6.889, 2.824, 20.236], [1.666, 9.656, 22.542], [-0.085, 6.136, 20.547], [7.123, 9.604, 18.825], [5.16, 5.708, 18.673], [8.664, 9.656, 22.54], [2.901, 9.983, 19.156], [1.749, 7.036, 20.221], [3.416, 9.33, 24.355], [3.363, 5.58, 20.653], [4.993, 6.126, 14.626], [7.034, 0.353, 20.61], [1.662, 1.684, 22.34], [5.003, 10.155, 16.569], [8.477, 5.795, 18.58], [1.518, 0.634, 18.313], [5.165, 4.405, 22.541], [9.081, 3.434, 19.127], [8.666, 4.408, 22.544], [5.148, 6.907, 20.269], [5.143, 10.526, 18.802], [3.415, 1.637, 24.295], [-0.086, 6.89, 24.305], [3.417, 10.769, 22.824], [1.947, 5.826, 15.458], [6.915, 6.888, 24.3], [1.666, 4.408, 22.539], [1.844, 6.048, 18.445], [3.653, 1.351, 16.852], [3.52, 0.595, 20.716], [5.297, 1.493, 20.234], [-0.082, 4.078, 24.354], [0.306, 0.713, 16.002], [5.165, 8.184, 23.931], [-0.086, 10.771, 22.825], [7.09, 4.358, 19.003], [6.914, 4.078, 24.356], [3.322, 9.236, 17.3], [-0.086, 9.332, 24.354], [8.663, 1.684, 22.344], [4.654, 2.953, 18.938], [5.047, 2.808, 16.739], [8.359, 9.78, 15.335], [3.625, 8.121, 19.949], [8.777, 1.623, 20.139], [8.546, 6.987, 20.192], [8.664, 8.184, 23.931], [8.666, 6.936, 22.346], [3.416, 6.888, 24.303], [5.164, 2.933, 23.93], [5.163, 1.683, 22.344], [-0.085, 1.638, 24.297], [3.273, 4.455, 18.834], [6.913, 9.33, 24.355], [6.521, 8.108, 14.124], [5.163, 6.931, 22.347], [1.257, 8.743, 19.432], [8.665, 2.933, 23.93], [1.664, 8.185, 23.934], [3.718, 4.372, 16.87], [6.934, 5.647, 20.69], [-0.085, 5.523, 22.831], [5.166, 9.655, 22.538], [3.416, 5.522, 22.829], [6.916, 1.637, 24.301], [1.509, 2.103, 16.882], [6.916, 5.52, 22.829], [1.664, 6.936, 22.35], [1.665, 2.933, 23.926], [6.916, 10.771, 22.827], [3.415, 4.079, 24.354], [8.564, 1.558, 15.939], [7.462, 5.618, 15.244], [10.215, 0.531, 20.728], [9.767, 5.828, 16.276], [6.693, 8.141, 20.167], [2.29, 10.431, 14.577], [6.822, 3.964, 17.015], [7.973, 3.933, 13.802], [4.923, 0.296, 14.624], [8.527, 0.583, 18.319], [3.469, 3.929, 11.92], [-0.044, 9.491, 17.582], [8.859, 8.492, 18.974], [0.367, 6.846, 14.827], [3.474, 6.977, 16.648], [-0.185, 4.696, 17.964], [6.337, 1.235, 16.723], [1.061, 8.459, 15.644], [10.456, 8.914, 11.421], [3.048, 4.334, 14.109], [1.568, 3.492, 18.492]]}, "run_times": ["melt and quench of 2 cells with the learned potential PET-MAD, 64 runs (165 atoms): 2,070 to 5,464 s each on 4 vCPUs (AMD EPYC, Intel Xeon).", "r²SCAN relaxation, 128 runs (165 atoms): 116 to 907 s each on 16 vCPUs (AMD EPYC, Intel Xeon).", "HSE06 single point, 4 runs (165 atoms): 551 to 879 s each on 16 vCPUs (AMD EPYC, Intel Xeon)."]}